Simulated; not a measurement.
{"formula": "Sc4PSe3", "space_group": "Cmmm", "property": "Bader charges", "method": {"name": "r²SCAN, with Bader's analysis of the density", "program": "our DFT code", "known_error": "In our tests on over 100 crystals, our DFT code's and VASP's mean charges of an element differed by 0.01 e in the median, and by about 0.3 e at most, in perchlorates, where our DFT code's match a calculation with all the electrons."}, "notes": ["Sites are numbered by element in the order of the structure's list, and are given only where an element's atoms differ by 0.05 e or more.", "A Bader charge is not an oxidation state: in a salt it's usually smaller, and in an alloy it also counts how the atoms share the space.", "Our own script averages the atoms' charges, and gives any maximum of the density on a bond between two like atoms of a non-metal or metalloid to those atoms.", "Electrons between the atoms, as in an electride, count as an atom's unless the density has a maximum there."], "structure": {"cell": {"a": 7.732, "b": 10.879, "c": 3.812}, "sites": [["Sc", "4g", 0.2721, 0, 0], ["Sc", "4j", 0, 0.2646, 0.5], ["P", "2c", 0.5, 0, 0.5], ["Se", "2d", 0, 0, 0.5], ["Se", "4e", 0.25, 0.25, 0]], "relaxed_in": "r²SCAN", "starting_structure": "a calculated one from the Open Quantum Materials Database"}, "values": {"mean_charges_e": {"Sc": 1.62, "P": -2.06, "Se": -1.48}, "charges_of_unlike_sites_e": {"Se1": -1.43, "Se2": -1.51}, "mean_basin_volumes_Å3": {"Sc": 11.2, "P": 27.7, "Se": 29.2}}, "ground_state": {"method": "r²SCAN", "program": "our DFT code", "energy_above_hull_meV_per_atom": 7, "magnetic_order": "none"}, "run_times": {"this_property": ["Our DFT code, r²SCAN single point with Bader charges (8 atoms, 600 k-points): 25 s on 4 vCPUs (AMD EPYC)."]}}